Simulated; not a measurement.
{"property": "hyperfine couplings of a paramagnetic defect, as ESR and ENDOR would see them", "host": "bixbyite Y₂O₃", "formula": "Y2O3", "defect": "Fe on a site of Y", "symbol": "Fe_Y", "charge": 2, "spin_S": "3/2", "lies_on": "site 1 of Y's 2 kinds (6 O at a mean 2.28 Å in the crystal)", "method": "Every coupling is calculated by DFT, and not measured, in the plane-wave PAW program VASP 6.6.1 (a patched build), with the tensors as in Szász, Hornos, Marsman and Gali (Phys. Rev. B 88, 075202). Each is under its method's name: the screened hybrid HSE06; DD-PBE0, an unscreened hybrid with a share of 1/ε∞ = 0.267 of exact exchange (with ε∞ from r²SCAN in our DFT code); the meta-GGA r²SCAN; or the GGA PBEsol. With less exact exchange a trapped carrier tends to spread further. The cell has 160 sites, on r²SCAN's lattice from our DFT code, with the Γ point alone, a cutoff of 400 eV and the PAW files Fe_pv, O and Y_sv. The starting structure and the spin came from an earlier search over sites, shapes and spins, in r²SCAN and HSE06 in our DFT code. HSE06 relaxed it at that spin, aiming at forces under 0.05 eV/Å. Each method was then made self-consistent at that one structure and spin, from HSE06's orbitals. The contact term includes VASP's perturbative term for the core's polarisation at Fe and O, which VASP finds with a GGA's potential in every method. It leaves out the frozen core's polarisation at Y. No zero-field splitting is given, since this method can't give one for spins on heavier atoms or on separate anions. The calculation is scalar-relativistic, with no spin–orbit coupling, and so has no g shift and no orbital term. It has no vibrations either. Nuclear spins, moments and abundances are from EasySpin's table, after Stone (IAEA INDC(NDS)-0658 and 0650).", "lab_check": "For transition-metal guests' own nuclei, the method missed its check against 28 measured couplings: HSE06's median error in a coupling's size was 39%, with 8 within 30%. DD-PBE0's was 39%, r²SCAN's 51% and PBEsol's 48%. Even the 16 d³ and d⁵ ions of V to Fe, which have little orbital moment, were all too small in size in HSE06, by 30 to 57%. The 5 d⁷ and d⁸ ions of Co, Ni and Cu, whose orbital term is left out, were all too large, by 15 to 216%. For nuclei other than transition-metal guests' own, the method passed its check against 73 measured couplings of 45 centres: HSE06's median error in a coupling's size was 7%, with 65 within 30%. DD-PBE0's was 7%, r²SCAN's 10% and PBEsol's 19%. HSE06's median error in 16 measured quadrupole couplings' sizes was 8%, and 58 of 71 centres had the point group of their source's model. Signs weren't checked, and many of the measured values were read from abstracts or from others' tables. Another 8 measured centres have no finished calculation.", "known_error": "In tests in HSE06 on a few centres, the largest coupling of the atom with the most spin changed by up to 7% in a cell twice as large (5 centres, in SiC, AlN, Si₃N₄ and HfO₂), by up to 3% with a higher cutoff and finer grids (9 centres), and by under 1% when relaxed further (10). In the first two of those tests, weaker couplings changed by up to 11% and 6%. All of those were at the Γ point. For five more centres in smaller cells of InGaZnO₄, In₂O₃ and ZnO, three of them at a mean-value point, the higher cutoff and finer grids changed none by over 4%. In narrower gaps the spin reaches further, and the errors are larger: for Se⁺ in Si, in PBEsol, 512 sites on a mesh changed the nearest Si's coupling by about 20%, and a weaker one by over a factor of two. Each PAW file was tested on a few small radicals or free ions, against all-electron X2C in PySCF in the same functional, with the coupling's operator by our own code. Each isotope below has VASP's error in a for the worst test with s-like spin, and for the worst with pure p or d spin, whose a comes from polarisation alone, where there was such a test. Those errors are percentages of the all-electron HSE06 value, and a positive one lies on the side away from zero. With p or d spin, much of r²SCAN's and PBEsol's difference from HSE06 in a is this error in the core's treatment, so b and the atoms' spins compare the functionals more fairly. The field gradients weren't tested in that way. Quadrupole couplings of B, Zn, Ga, Ge and In may be somewhat off. Searching 47 defects again, with three times the random moves, found a state that was over 0.1 eV lower at 5 of their 154 stable charges (3%), all in oxides.", "definitions": "Couplings are for H = S·A·I, with the state's whole spin S, and include the sign of the isotope's magnetic moment. The isotropic part a is the contact term. The axial part b is half of the dipolar principal value of largest size, so an axial tensor has a + 2b along its axis and a − b across it. At g = 2, 28.0 MHz splits a line by 1 mT. Vzz is the electric field gradient's principal value of largest size, and η is |Vxx − Vyy|/|Vzz|. In the methods other than HSE06, b and Vzz are from the principal values whose axes lie nearest to HSE06's. An atom's spin is the net spin, in electrons, of all the space that is nearer to it than to any other atom, so a vacancy's is shared among its neighbours. The parts by angular momentum are those within its PAW sphere, which misses much of a diffuse orbital and can take in some of a neighbour's. Places are in Å from the defect's middle. They and the axes are in the Cartesian frame of the primitive cell below. A small v is a vacancy.", "notes": ["Another state, with S = 5/2, was relaxed too, and in HSE06 lies 0.17 eV above this one.", "Spin lies in the d shell of Fe. Except in high-spin d⁵ and octahedral d³, the missing orbital term can change its couplings by up to a factor of three, or even their sign."], "structure_in_HSE06": {"in_words": "One Fe lies on a 6-fold site of Y, with 6 O at 1.94 Å.", "atoms_as_element_x_y_z_spin": ["Fe 0.00 0.00 0.00 3.30", "O -1.24 0.78 -1.27 -0.05", "O -0.78 1.27 1.24 -0.05", "O 0.78 -1.27 -1.24 -0.05", "O 1.27 1.24 -0.78 -0.05", "O -1.27 -1.24 0.78 -0.05", "O 1.24 -0.78 1.27 -0.05"]}, "spin_on_all_atoms_by_element": {"HSE06": {"Fe": 3.3, "O": -0.32, "Y": 0.03}, "DD-PBE0": {"Fe": 3.34, "O": -0.37, "Y": 0.03}, "r²SCAN": {"Fe": 2.86, "O": 0.11, "Y": 0.03}, "PBEsol": {"Fe": 2.52, "O": 0.44, "Y": 0.04}}, "isotopes": {"⁵⁷Fe": {"I": "1/2", "γ/2π_MHz/T": 1.379, "natural_abundance_percent": 2.119, "tests_on_radicals": {"with pure d spin": {"all_electron_a_in_HSE06_MHz": -40.0, "VASP's_error_percent": {"HSE06": -3, "r²SCAN": 23, "PBEsol": 2}}}}, "¹⁷O": {"I": "5/2", "γ/2π_MHz/T": -5.774, "Q_barn": -0.0256, "natural_abundance_percent": 0.038, "tests_on_radicals": {"with s-like spin": {"all_electron_a_in_HSE06_MHz": -275, "VASP's_error_percent": {"HSE06": 3, "r²SCAN": 15, "PBEsol": 6}}, "with pure p spin": {"all_electron_a_in_HSE06_MHz": -58.8, "VASP's_error_percent": {"HSE06": 5, "r²SCAN": 69, "PBEsol": 19}}, "VASP's_error_in_b_in_HSE06_percent": 2}}, "⁸⁹Y": {"I": "1/2", "γ/2π_MHz/T": -2.095, "natural_abundance_percent": 100.0, "tests_on_radicals": {"with pure d spin": "none", "with s-like spin": {"all_electron_a_in_HSE06_MHz": -782, "VASP's_error_percent": {"HSE06": 3, "r²SCAN": 4, "PBEsol": 3}}, "VASP's_error_in_b_in_HSE06_percent": 8}}}, "about_the_shells": "No symmetry was imposed on the runs. The approximate point group has those of the crystal's operations that keep the nearby atoms within 0.07 Å (0.2 Å in a flexible network, if its bonds match), and the main spins and their couplings within 15%, in HSE06 or on a mesh if one was run. Spins and tensors are averaged over it, since the supercell and its k-point often have less symmetry than the defect. Where they split like nuclei by more than that, the group found is too low. A shell is the nuclei of one element that lie about as far from the defect's middle and whose principal values match within about 5% of the largest, by symmetry or by chance. Its values are their mean, and its place, neighbours and axis are those of one of them. Only the defect's own atoms, those with the most spin and the most strongly coupled are given, and none that lies nearly as close to the defect's image in the next cell. The values are for one frozen structure, whose spin can be gathered on fewer atoms than ESR finds. A real centre that hops or tunnels between like distortions shows their average, and one on another of the host's sites may differ.", "approximate_point_group": "S6", "shells": [{"nucleus": "⁵⁷Fe", "count": 1, "role": "the defect's own and the one with the most spin in HSE06", "place_Å": "0.00 0.00 0.00", "neighbours": "6 O at 1.94 Å", "spin_on_each_atom": {"HSE06": 3.297, "DD-PBE0": 3.344, "r²SCAN": 2.863, "PBEsol": 2.524}, "spin_in_its_sphere_in_HSE06": {"s": 0.023, "p": 0.037, "d": 3.216}, "isotropic_a_MHz": {"HSE06": -14.1, "DD-PBE0": -14.1, "r²SCAN": -12.2, "PBEsol": -14.1}, "core's_part_of_a_in_HSE06_MHz": -38.1, "axial_b_MHz": {"HSE06": 0.47, "DD-PBE0": 0.47, "r²SCAN": 0.43, "PBEsol": 0.45}, "principal_values_in_HSE06_MHz": [-14.6, -14.6, -13.1], "axis_of_b_in_HSE06": "0.58 0.58 0.58"}, {"nucleus": "¹⁷O", "count": 6, "place_Å": "0.78 -1.27 -1.24", "from_the_nearest_atom_with_the_most_spin_Å": 1.94, "neighbours": "1 Fe at 1.94 Å and 3 Y at 2.39 to 2.42 Å", "spin_on_each_atom": {"HSE06": -0.05, "DD-PBE0": -0.058, "r²SCAN": 0.017, "PBEsol": 0.062}, "spin_in_its_sphere_in_HSE06": {"s": 0.001, "p": -0.047}, "isotropic_a_MHz": {"HSE06": -4.66, "DD-PBE0": -4.7, "r²SCAN": -4.21, "PBEsol": -2.27}, "core's_part_of_a_in_HSE06_MHz": -2.33, "axial_b_MHz": {"HSE06": 7.04, "DD-PBE0": 7.25, "r²SCAN": 5.23, "PBEsol": 4.62}, "principal_values_in_HSE06_MHz": [-12.2, -11.2, 9.42], "axis_of_b_in_HSE06": "-0.32 0.67 0.67", "quadrupole_coupling_eQVzz/h_MHz": {"HSE06": -7.41, "DD-PBE0": -7.5, "r²SCAN": -6.56, "PBEsol": -5.65}, "η_in_HSE06": 0.12}, {"nucleus": "⁸⁹Y", "count": 6, "place_Å": "2.26 0.03 -2.63", "from_the_nearest_atom_with_the_most_spin_Å": 3.47, "neighbours": "6 O at 2.21 to 2.42 Å", "spin_on_each_atom": {"HSE06": 0.004, "DD-PBE0": 0.004, "r²SCAN": 0.004, "PBEsol": 0.006}, "spin_in_its_sphere_in_HSE06": {"s": 0.001, "p": 0.004, "d": 0.003}, "isotropic_a_MHz": {"HSE06": -2.33, "DD-PBE0": -2.31, "r²SCAN": -2.51, "PBEsol": -2.66}, "axial_b_MHz": {"HSE06": -0.34, "DD-PBE0": -0.34, "r²SCAN": -0.42, "PBEsol": -0.54}, "principal_values_in_HSE06_MHz": [-3.01, -2.06, -1.91], "axis_of_b_in_HSE06": "-0.59 -0.02 0.81"}], "agreement_between_methods": {"about": "Each is against HSE06. The overlap is 1 − Σ|s − s′|/Σ(|s| + |s′|) over all atoms, and is 1 where their spins are the same. The counts and the mean are over the shells above that have a principal value of 5 MHz or more in HSE06, and the mean is of the changes' sizes, in the principal value whose axis lies nearest to that of HSE06's largest. DD-PBE0 has nearly HSE06's share of exact exchange in this host, so their agreement is little test.", "DD-PBE0": {"overlap_of_the_atoms'_spins": 0.99, "shells_with_the_same_sign_of_a": "2 of 2", "same_strongest_shell": true, "mean_change_in_the_largest_principal_value_percent": 1}, "r²SCAN": {"overlap_of_the_atoms'_spins": 0.87, "shells_with_the_same_sign_of_a": "2 of 2", "same_strongest_shell": true, "mean_change_in_the_largest_principal_value_percent": 14}, "PBEsol": {"overlap_of_the_atoms'_spins": 0.77, "shells_with_the_same_sign_of_a": "2 of 2", "same_strongest_shell": true, "mean_change_in_the_largest_principal_value_percent": 16}}, "host_crystal": {"space_group": "Ia-3", "primitive_cell_Å": ["5.3045 5.3045 5.3045", "5.3045 -5.3045 -5.3045", "-5.3045 5.3045 -5.3045"], "supercell_matrix": [[-1, 1, 0], [0, -1, 1], [1, 2, 1]], "nearest_image_Å": 15}, "run_times": ["a rough start in PBEsol or PBEsol+U, an HSE06 relaxation, and the couplings in HSE06 and then in the three other methods, in VASP (160 atoms): 9,206 s on 32 vCPUs (Intel Xeon).", "a rough start in PBEsol or PBEsol+U and an HSE06 relaxation of the other state, in VASP (160 atoms): 17,572 s on 32 vCPUs (AMD EPYC)."]}